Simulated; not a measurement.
{"formula": "EuMg5As4", "space_group": "P-3m1", "property": "magnetic ground state among collinear orders", "method": {"name": "r²SCAN", "program": "dft", "known_error": "On compounds whose moments are Eu's in our tests, it told rightly whether a magnet has a net moment or is an antiferromagnet in 40 of 65, gave a net moment to 25 of the 51 antiferromagnets, and gave moments to all 6 that have no magnetic order. Its competing phases and elements may have used any of our builds. Put on one zero, their energies agreed within 0.13 meV per atom in nine of ten, but about one magnetic run in fifty ended in another state."}, "notes": ["The moments are spins alone, and a site's is that within a sphere whose radius is about 0.4 of its atom's shortest bond.", "The polarisation is averaged over about 0.1 eV.", "r²SCAN can make the volume of a compound of divalent Eu 5% too small.", "r²SCAN can choose the wrong magnetic order in a metal."], "caution": "Some of these results are doubtful; see the notes after them.", "structure": {"cell": {"a": 4.326, "c": 14.002}, "sites": [["Eu", "1a", 0, 0, 0], ["Mg", "1b", 0, 0, 0.5], ["Mg", "2d", "1/3", "2/3", 0.1934], ["Mg", "2d", "1/3", "2/3", 0.6699], ["As", "2d", "1/3", "2/3", 0.3887], ["As", "2d", "1/3", "2/3", 0.8653]], "relaxed_in": "r²SCAN", "starting_structure": "a calculated one, made by putting other elements into a structure from the Materials Project or the Crystallography Open Database and relaxing it with the learned potential PET-OMat"}, "values": {"magnetic_order": "ferromagnetic", "kind_of_order_is_decided_in_this_method": false, "net_moment_μB_per_formula_unit": 7.0, "magnetisation_T": 0.36, "site_moments_μB": {"Eu": 6.86}, "spin_polarisation_at_fermi_level_percent": 100, "whole_band_gap_of_the_insulating_spin_eV": 1.47, "list_of_orders": [{"order": "parallel spins", "energy_meV_per_magnetic_atom": 0}, {"order": "spins opposed in none of the Eu–Eu pairs at 4.33 Å, none at 7.49 Å and all at 14.00 Å", "energy_meV_per_magnetic_atom": 0.0}, {"order": "spins opposed in 2/3 of the Eu–Eu pairs at 4.33 Å, 2/3 at 7.49 Å and all at 14.00 Å", "energy_meV_per_magnetic_atom": 13.8}, {"order": "spins opposed in 2/3 of the Eu–Eu pairs at 4.33 Å, 2/3 at 7.49 Å and none at 14.00 Å", "energy_meV_per_magnetic_atom": 13.9}]}, "ground_state": {"method": "r²SCAN", "program": "dft", "energy_above_hull_meV_per_atom": 19}, "notes_on_the_results": {"notes": ["By their coarse meshes of k-points, the list's energies can be several meV off.", "The magnetic order is undecided, since the lowest states are too close to rank with confidence. One of them has opposed spins and no net moment, and the values are for another.", "This is the lowest state found from six collinear starts. The list's distances and energies, per Eu, are from rougher runs with fewer k-points, on the structure relaxed from parallel spins. With the full k-points, and relaxed only where that promised a gain, the best other state lies 0.1 meV per Eu higher. The list leaves out further states, from +13.9 up.", "It is a half-metal, with its gap in the minority spin. r²SCAN puts europium's filled 4f states too high, which often closes a gap, and then makes its magnetic order and spin polarisation unreliable. In that functional the crystal's electrons nearly fill whole bands, so the real one may well be a semiconductor."]}}